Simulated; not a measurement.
{"formula": "NiP3O9", "space_group": "Pbcm", "property": "band gap and magnetic moments under pressure", "method": {"name": "r²SCAN+U (U = 2.4 eV on Ni), from cells of slightly less and more volume with the shape and atoms relaxed, at 0 K", "program": "dft", "known_error": "In our tests of r²SCAN on nine mostly stiff crystals without moments, the gap's dE/d ln V was on average 1.0 eV from the measured one and its dE/dP 7 meV per GPa, though a soft crystal's error per GPa can be many times that, and those tests say nothing of a magnet's slopes."}, "notes": ["The remaining notes are on the crystal's structure and ground state.", "In our tests on oxides, the gap in r²SCAN with a U missed measured ones by 0.5 eV on average, and was about as often too wide as too narrow.", "r²SCAN+U can choose the wrong magnetic order, or give one to a crystal that really has none."], "caution": "Some of these results are doubtful; see the notes after them.", "values": {"gap_slope_with_pressure_meV_per_GPa": 43.7, "gap_slope_with_log_volume_eV": -2.2, "least_direct_gap_slope_with_log_volume_eV": -1.99, "log_moment_slope_with_log_volume": 1.55, "hydrostatic_bulk_modulus_GPa": 50.4}, "structure": {"cell": {"a": 4.932, "b": 11.71, "c": 12.825}, "sites": [["Ni", "4a", 0, 0, 0], ["P", "4c", 0.2241, 0.25, 0], ["P", "8e", 0.5089, 0.5832, 0.1334], ["O", "4d", 0.3936, 0.1004, 0.25], ["O", "8e", 0.0662, 0.152, 0.5437], ["O", "8e", 0.2142, 0.5605, 0.1283], ["O", "8e", 0.3113, 0.5053, 0.5829], ["O", "8e", 0.4242, 0.2073, 0.0884]], "relaxed_in": "r²SCAN+U (U = 2.4 eV on Ni)", "starting_structure": "a calculated one from the Alexandria database"}, "ground_state": {"method": "r²SCAN+U", "program": "dft", "energy_above_hull_meV_per_atom": 56, "band_gap_eV": 0.91, "magnetic_order": "antiferromagnetic"}, "notes_on_the_results": {"notes": ["With 2% less and more volume (steps of 0.02 in ln V), and the shape and atoms relaxed, in the same magnetic order, the pressure changes by +1.05 and −0.96 GPa, which is a bulk modulus of 50.4 GPa. Each 1% of volume changes a by 0.51%, b by 0.30% and c by 0.19%.", "The r²SCAN+U gap changes by +40 meV when squeezed and by −48 meV when stretched, so dE/d ln V is −2.20 eV and dE/dP is 43.7 meV per GPa.", "The least direct gap changes by +37 meV when squeezed and by −42 meV when stretched, so its dE/d ln V is −1.99 eV and its dE/dP is 39.5 meV per GPa.", "The integral of the spin density's size, which is 0.12 μB per atom, changes by −2.87% when squeezed and by +3.34% when stretched, so d ln m/d ln V is 1.55.", "In this method a strain lowers the structure's energy, so it is mechanically unstable, and these results are for it with its symmetry kept."]}, "run_times": {"this_property": ["r²SCAN+U relaxation in a fixed cell, 6 runs (104 atoms, 36 k-points, spin-polarised): from 4.8 min (4 steps) to 7.9 min (6 steps) on 16 vCPUs (Intel Xeon), summing to 34 min.", "r²SCAN+U single point with band energies, 3 runs (104 atoms, 36 k-points, spin-polarised): from 4.6 min (bands at 65 k-points) to 8.5 min (bands at 64 k-points) on 16 vCPUs (Intel Xeon), summing to 22 min.", "Together these used 15 vCPU-hours."]}}